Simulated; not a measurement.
{"formula": "K2MnNb6Cl18", "space_group": "R-3", "property": "electric field gradients and quadrupole couplings", "method": {"name": "r²SCAN+U (U = 1.7 eV on Mn)", "program": "dft", "known_error": "In our tests on 74 crystals, none a known magnet or with a U, 83 quadrupole couplings lay typically 10% from the measured ones, but small ones can be far off, and in four salts with nearly degenerate d orbitals Fe's Mössbauer splittings were mostly 1.6 to 3 times too large."}, "notes": ["The gradients are for atoms at rest. Vzz is the tensor's principal value of largest size. A coupling is the size of eQVzz/h, for the isotope's tabulated quadrupole moment Q (Stone, IAEA, INDC(NDS)-0833, 2021). A site's number counts its element's sites in the structure's order.", "The gradients are those of the magnetic state, whose order, uneven filling of the orbitals or slight distortion can give a site a gradient or an asymmetry that the structure's symmetry forbids. Where it makes a site's atoms differ, the largest is given. An NQR line leaves out the hyperfine field of that order, which would split it.", "The remaining notes are on the crystal's structure and ground state.", "In our tests on five chlorides and bromides, the gap in r²SCAN with a U was up to 1.5 eV too narrow.", "r²SCAN+U can choose the wrong magnetic order, or give one to a crystal that really has none."], "caution": "The crystal's structure or ground state is in some doubt; see the notes after the results.", "structure": {"cell": {"a": 9.226, "c": 25.384}, "sites": [["K", "6c", 0, 0, 0.2775], ["Mn", "3a", 0, 0, 0], ["Nb", "18f", 0.0426, 0.2007, 0.5469], ["Cl", "18f", 0.0293, 0.2436, 0.9413], ["Cl", "18f", 0.0496, 0.2355, 0.389], ["Cl", "18f", 0.0504, 0.2445, 0.1675]], "relaxed_in": "r²SCAN+U (U = 1.7 eV on Mn)", "starting_structure": "a calculated one from the Materials Project"}, "values": {"sites": {"K": {"Vzz_1e21_V_per_m2": 0.3, "asymmetry": 0.0, "isotope": "39K", "quadrupole_coupling_size_MHz": 0.442, "highest_NQR_line_MHz": 0.221}, "Mn": {"Vzz_1e21_V_per_m2": -0.26, "asymmetry": 0.0, "isotope": "55Mn", "quadrupole_coupling_size_MHz": 2.06, "highest_NQR_line_MHz": 0.618}, "Nb": {"Vzz_1e21_V_per_m2": -7.53, "asymmetry": 0.03, "isotope": "93Nb", "quadrupole_coupling_size_MHz": 58.3, "highest_NQR_line_MHz": 9.71}, "Cl1": {"Vzz_1e21_V_per_m2": 12.0, "asymmetry": 0.53, "Vzz_axis": "at 30° to its shortest bond (to Mn)", "isotope": "35Cl", "quadrupole_coupling_size_MHz": 23.8, "highest_NQR_line_MHz": 12.4}, "Cl2": {"Vzz_1e21_V_per_m2": -7.18, "asymmetry": 0.77, "Vzz_axis": "at 89° to its shortest bond (to Nb)", "isotope": "35Cl", "quadrupole_coupling_size_MHz": 14.2, "highest_NQR_line_MHz": 7.77}, "Cl3": {"Vzz_1e21_V_per_m2": -8.35, "asymmetry": 0.63, "Vzz_axis": "at 86° to its shortest bond (to Nb)", "isotope": "35Cl", "quadrupole_coupling_size_MHz": 16.5, "highest_NQR_line_MHz": 8.77}}}, "ground_state": {"method": "r²SCAN+U", "program": "dft", "energy_above_hull_meV_per_atom": 0, "magnetic_order": "ferromagnetic", "kind_of_order_is_decided_in_this_method": false}, "notes_on_the_results": {"notes": ["By Löwdin's projections, Cl1's p orbital along the axis of Vzz holds 1.75 electrons, and the two across it 1.93 each on average; Cl2's p orbital along the axis of Vzz holds 1.88 electrons, and the two across it 1.73 each on average; Cl3's p orbital along the axis of Vzz holds 1.87 electrons, and the two across it 1.72 each on average. These counts move charge from anions to cations, so they compare only between sites with like neighbours, and to about 0.03 electron. In our tests an imbalance of under 0.2 electron followed the gradient poorly.", "The remaining notes are on the crystal's structure and ground state.", "The magnetic order is undecided, since the lowest states are too close to rank with confidence. The spins lie 9.2 Å or more apart and hardly couple, so they would be paramagnetic at all but the lowest temperatures."]}, "run_times": {"this_property": ["r²SCAN+U single point with electric field gradients (27 atoms, 4×4×4 k-mesh, spin-polarised): 32 s on 16 vCPUs (AMD EPYC).", "r²SCAN+U single point (27 atoms, 4×4×4 k-mesh, spin-polarised): 45 s on 16 vCPUs (AMD EPYC).", "Together these used 21 vCPU-minutes."]}}